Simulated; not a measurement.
{"formula": "Ca5Te4Se", "space_group": "Immm", "property": "orbital make-up of the electronic states", "method": {"name": "r²SCAN+rVV10, with Löwdin's projections of the states", "program": "our DFT code", "known_error": "In our tests on 61 crystals, our DFT code and VASP agreed within 0.05 eV on a centre and 1 point on a share nine times in ten, but another choice of orbitals often changes a share by 10 to 60% of itself, and typically moves a centre by 0.1 eV, or by 0.3 for an early metal's d and 0.7 for a metal's p."}, "notes": ["Our DFT code projects the states on free atoms' orbitals, made orthogonal by Löwdin's method, and our own script averages over energy, so counts and shares are approximate.", "A shell's centre is the mean energy of the middle 80% of its filled states, over all its element's atoms, and its marks are the means around their 10% and 90% points. Its count includes its share of the bonds, so a formally empty shell has one too.", "Energies are from the valence-band top, and states are counted down to −17 eV. A shell may have gaps between its marks, so its centre is a mean and needn't be a level. Weight in a distant band can pull a mark far out, and the centre too.", "The shares of the highest filled and the lowest empty state are means over any states that are degenerate with them. Those within 0.3 eV can differ, since a flatter band nearby can outweigh that state.", "The rest of the states lies in shells that aren't named, such as most elements' outer s, or in no orbital, as between the atoms. Most metals' empty p shells aren't projected on, so their neighbours' counts and shares take in part of that weight.", "The empty d shell of Ca is projected on for the shares, and not for the counts.", "The d shell of Ca is wide enough to take in part of the neighbours' states, so its weight in the filled states can be too high.", "These states are calculated without spin–orbit coupling, which would split Se 4p and Te 5p.", "The remaining notes are on the crystal's structure and ground state.", "The gap in r²SCAN+rVV10 is typically 20 to 30% too narrow, by our tests.", "With spin–orbit coupling a gap in r²SCAN+rVV10 is usually too narrow, so it needn't be nearer the real one than the gap without."], "values": {"filled_shells": {"Te 5s": {"electrons_per_atom": 1.8, "centre_eV": -10.14, "lower_mark_eV": -10.4, "upper_mark_eV": -10.0}, "Te 5p": {"electrons_per_atom": 5.4, "centre_eV": -1.68, "lower_mark_eV": -2.9, "upper_mark_eV": -0.8}, "Se 4p": {"electrons_per_atom": 5.4, "centre_eV": -2.01, "lower_mark_eV": -3.0, "upper_mark_eV": -1.2}}, "shares_within_0.3_eV_of_the_valence_band_top_percent": {"Te 5p": 85, "Se 4p": 9, "Ca 3d": 5, "the rest": 1}, "shares_within_0.3_eV_of_the_conduction_band_bottom_percent": {"Ca 3d": 90, "Te 5p": 2, "the rest": 8}, "shares_of_the_highest_filled_state_percent": {"Te 5p": 92, "Se 4p": 6, "Ca 3d": 1, "the rest": 1}, "shares_of_the_lowest_empty_state_percent": {"Ca 3d": 92, "the rest": 8}}, "structure": {"cell": {"a": 4.417, "b": 6.276, "c": 22.169}, "sites": [["Ca", "2a", 0, 0, 0], ["Ca", "4i", 0, 0, 0.2018], ["Ca", "4i", 0, 0, 0.4077], ["Te", "4j", 0.5, 0, 0.0995], ["Te", "4j", 0.5, 0, 0.3034], ["Se", "2d", 0.5, 0, 0.5]], "relaxed_in": "r²SCAN+rVV10", "starting_structure": "a calculated one from the Alexandria database"}, "ground_state": {"method": "r²SCAN+rVV10", "program": "our DFT code", "energy_above_hull_meV_per_atom": 17, "magnetic_order": "none"}, "run_times": {"this_property": ["Our DFT code, r²SCAN+rVV10 single point with density of states, 2 runs (10 atoms, 6×6×6 k-mesh, 13×13×13 k-mesh for the density of states): 45 to 47 s each on 16 vCPUs (AMD EPYC).", "Of these, the runs added for the analysis of the shells (methods run: r²SCAN+rVV10) used 13 vCPU-minutes.", "Of these, the runs added for the analysis of the band edges (methods run: r²SCAN+rVV10) used 12 vCPU-minutes.", "A calculation may also rest on runs that weren't added for it."]}}